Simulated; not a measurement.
{"formula": "YBO2Se", "space_group": "Cmc2_1", "property": "dielectric response", "method": {"name": "r²SCAN perturbation theory, at 0 K", "program": "dft", "known_error": "In our tests against measurements, in r²SCAN, electronic permittivities of main-group and closed-shell compounds were typically 4% too high (65 crystals), and static ones under 20 were 4% off (85, mostly measured at room temperature)."}, "notes": ["The indices and the reflectance, at normal incidence, hold well below the gap and above the vibrations, and the polarisability is by Clausius and Mossotti's relation. A single permittivity is a mean over directions, and the single index and the reflectance follow from the mean electronic permittivity. The principal indices are listed lowest first, and the birefringence is their spread.", "Tensors have x along a and y in the plane of a and b, and a Born tensor is that of the atom at its site's listed position, with a row for each direction of the field. An element's sites are numbered in the structure's order.", "The listed frequencies are harmonic, at Γ and transverse, with each degenerate set given once. Stability away from Γ wasn't calculated.", "The static permittivity is for a cell that keeps its shape, so it leaves out any part from a piezoelectric strain.", "The remaining notes are on the crystal's structure and ground state.", "The gap in r²SCAN is typically 20 to 30% too narrow, by our tests."], "caution": "Some of these results are doubtful; see the notes after them.", "structure": {"cell": {"a": 5.635, "b": 16.49, "c": 4.18}, "sites": [["Y", "4a", 0, 0.1805, 0], ["B", "4a", 0, 0.0403, 0.4118], ["O", "4a", 0, 0.0315, 0.0808], ["O", "4a", 0, 0.116, 0.5155], ["Se", "4a", 0, 0.31, 0.5076]], "relaxed_in": "r²SCAN", "starting_structure": "a calculated one from the Open Quantum Materials Database"}, "values": {"static_permittivity": 9.37, "electronic_permittivity": 3.93, "ionic_permittivity": 5.43, "refractive_index": 1.98, "principal_refractive_indices": [1.799, 1.959, 2.174], "birefringence": 0.375, "reflectance_below_the_gap": 0.109, "electronic_polarisability_Å3_per_formula_unit": 11.5, "static_permittivity_tensor": [[11.4, 0, 0], [0, 6.23, 0], [0, 0, 10.5]], "electronic_permittivity_tensor": [[4.73, 0, 0], [0, 3.24, 0], [0, 0, 3.84]], "born_charges_e": [{"site": "Y", "mean": 3.75, "tensor": [[4.56, 0, 0], [0, 2.82, 0.04], [0, -0.03, 3.85]]}, {"site": "B", "mean": 2.45, "tensor": [[0.71, 0, 0], [0, 3.94, 0.09], [0, -0.21, 2.7]]}, {"site": "O1", "mean": -1.87, "tensor": [[-0.55, 0, 0], [0, -2.76, -0.83], [0, -0.64, -2.31]]}, {"site": "O2", "mean": -2.12, "tensor": [[-1.05, 0, 0], [0, -2.9, -0.46], [0, -0.32, -2.42]]}, {"site": "Se", "mean": -2.2, "tensor": [[-3.69, 0, 0], [0, -1.09, 0.02], [0, 0.01, -1.83]]}], "infrared_active_frequencies_cm-1": [80, 96, 103, 120, 130, 163, 174, 188, 189, 212, 246, 369, 446, 691, 697, 734, 761, 1119, 1228, 1250, 1465, 1496], "permittivity_that_each_adds": [0.09, 0.0, 1.24, 0.0, 0.01, 0.29, 0.31, 0.03, 1.79, 0.62, 0.51, 0.12, 0.0, 0.06, 0.04, 0.0, 0.02, 0.0, 0.11, 0.0, 0.18, 0.0], "other_optical_frequencies_cm-1": [92, 141, 175, 202, 637], "highest_polar_longitudinal_frequency_cm-1": 1587}, "ground_state": {"method": "r²SCAN", "program": "dft", "energy_above_hull_meV_per_atom": 0, "magnetic_order": "none"}, "notes_on_the_results": {"notes": ["The k-mesh may be coarse for the vibrations. It wasn't refined further, since a small error in their forces would change the static permittivity by under 4%.", "Of the 5.43 that the ions add to the mean permittivity, 1.79 comes from the vibration at 189 cm⁻¹ (kinetic energy 56% Se and 44% Y), 1.24 from that at 103 cm⁻¹ (63% Se and 26% Y) and 0.62 from that at 212 cm⁻¹ (47% O, 33% Y and 20% B). The polar vibrations' mean frequency, weighted by what each adds and taken over inverse squares, is 158 cm⁻¹. That leaves out those under 103 cm⁻¹, which together add only 0.09.", "The lowest optical vibration's kinetic energy is 66% O and 21% B, and the highest one's 71% B and 29% O.", "The stiffness against its softest strain is too small, or too uncertain, to tell whether the structure is mechanically stable."]}, "run_times": {"this_property": ["r²SCAN DFPT Γ-point phonons, permittivity and Born charges with their ground state (10 atoms, 48 k-points, further k-points of its own for the field's response): 30 s on 16 vCPUs (AMD EPYC)."]}}